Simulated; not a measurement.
{"subject": "Segregation of H to the coincidence interface of Rh(111) with Al-terminated α-Al2O3(0001)", "series": ["Guests at the coincidence interface of Rh(111) with Al-terminated α-Al2O3(0001), in which the guest changes", "H at the interfaces of Rh (fcc), in which the other material or the faces that meet changes"], "method": "Plane-wave PAW r²SCAN, at a cutoff of 540 eV, with no spin–orbit coupling, zero-point energy or entropy. The periodic cell has 164 sites and one guest for every 0.75 nm² of the interface, 9.3 Å from its images. Its size is fixed, and its second interface, whose atoms are held, is 15.2 Å away across the Rh. The learned potential PET-MAD proposed forms at the interface from 46 starts. r²SCAN relaxed 8 of those forms, mostly the likeliest to be lowest. The perfect crystal, in a cell of 108 sites, was searched likewise. The starts had the guest both on sites and in holes, and an atom that it replaces goes to the perfect crystal. A guest beside a vacancy wasn't tried, and a large one may lie lower there. Nor was it tried on the sites of the Al2O3 or inside that, where it may lie lower. Relaxations ran to 0.015 eV/Å, looser than the program's default, on 6 k-points with a Gaussian smearing of 0.25 eV. Each energy is a single point on 33 k-points, at a smearing of 0.15 eV, with a search for lower electronic states, extrapolated to no smearing. In those the program solves a few k-points and interpolates to the rest, which isn't its default, and the search's trials take a coarser mesh. The other cells' meshes are about as dense. The other methods are such single points on r²SCAN's lowest structures, scaled to their own volume of Rh: PBEsol (510 eV, lengths × 0.9943) and RPBE (510 eV, lengths × 1.0142). Neighbours are an element's atoms up to 1.25 times as far as its nearest. A Bader charge is left out where the program warned that the basins are ill-defined. A segregation energy is a form's energy less that of the guest's lowest form in the perfect crystal, so a negative one means that the interface binds it. Whether the guest would dissolve or precipitate isn't tested.", "known_errors": "In our tests on 6 cases at interfaces, twice the area moved the lowest segregation energy by 0.04 eV on average (8% of the mean size, and at most 0.11 eV), and the change in the work of separation by 0.07 eV on average (8% of the mean size, and at most 0.18 eV). Harder searches on other potentials found a form over 0.05 eV lower, in the bulk or at the interface, in none of 20 random cases, and on the faces in 4 of 20. None of those tests had a compound wire or SiO2. ", "lab_check": "Too few measurements could be compared to pass or fail our segregation energies at interfaces. Against the only one, a loosely measured enthalpy at Al's interface with Al₂O₃, r²SCAN bound the guest too weakly, by 57% of the measured size.", "clean_interface": {"method": "r²SCAN", "surface_cells_of_wire_and_partner": [3, 1], "angle_between_their_shortest_lattice_vectors_deg": 30.0, "wire_strain_percent": 0, "partner_principal_strains_percent": [-2.2, -2.2], "wire_thickness_A": 15.2, "partner_thickness_A": 9.7, "wire_atoms_in_a_full_layer": 12, "wire_atoms_added_at_the_interface": 0, "wires_outer_layers": [{"atoms": 12, "spacing_from_the_partners_first_layer_A": 1.94}], "pairs_across_the_interface": {"Rh-Al": {"shortest_A": 2.54, "within_3.16_A": {"pairs_per_nm2": 16.0, "mean_A": 2.54}}, "Rh-O": {"shortest_A": 2.33, "within_2.5_A": {"pairs_per_nm2": 16.0, "mean_A": 2.33}}}, "work_of_separation_J_m2": 1.43, "work_of_parting_one_layer_within_the_wire_J_m2": 4.7, "found_by": "learned potentials' searches over translations and the number of the wire's atoms, with the lowest forms relaxed in r²SCAN. The orientation and termination were chosen, and the interface was kept sharp.", "works_between_the_materials": "They're of this form in a slab with the oxide's far face bare, since a second interface raises them."}, "doubts": ["Some of these results are doubtful; see the notes after them."], "in_the_perfect_crystal": [{"form": "interstitial", "r²SCAN": {"nearest_site_of_the_clean_cell_A": 1.9, "guest_to_neighbours_A": {"Rh": [1.94, 1.94, 1.94, 1.94, 1.94, 1.94]}, "guest_Voronoi_volume_A3": 7.3, "largest_move_of_the_host_A": 0.04, "guest_Bader_charge_e": -0.1}}, {"form": "interstitial", "r²SCAN": {"nearest_site_of_the_clean_cell_A": 1.64, "guest_to_neighbours_A": {"Rh": [1.74, 1.74, 1.74, 1.74]}, "guest_Voronoi_volume_A3": 8.3, "largest_move_of_the_host_A": 0.1, "guest_Bader_charge_e": -0.18, "above_the_lowest_eV": 0.24}}], "at_the_interface": [{"form": "interstitial, 1.9 Å from the plane", "such_places_per_nm2": 15.99, "r²SCAN": {"nearest_site_of_the_clean_cell_A": 1.81, "guest_to_neighbours_A": {"Rh": [1.85, 1.86, 1.87, 1.95, 2.06, 2.07]}, "guest_Voronoi_volume_A3": 7.4, "largest_move_of_the_host_A": 0.05, "segregation_energy_eV": -0.01}}, {"form": "interstitial, 0.3 Å from the plane", "such_places_per_nm2": 5.33, "r²SCAN": {"nearest_site_of_the_clean_cell_A": 1.63, "guest_to_neighbours_A": {"Rh": [1.72, 1.72, 1.72], "O": [2.35, 2.35, 2.35]}, "guest_Voronoi_volume_A3": 8.3, "largest_move_of_the_host_A": 0.09, "guest_Bader_charge_e": -0.1, "segregation_energy_eV": 0.02}}, {"form": "interstitial, 4.2 Å from the plane", "such_places_per_nm2": 15.99, "r²SCAN": {"nearest_site_of_the_clean_cell_A": 1.87, "guest_to_neighbours_A": {"Rh": [1.91, 1.92, 1.92, 1.95, 1.95, 1.95]}, "guest_Voronoi_volume_A3": 7.2, "largest_move_of_the_host_A": 0.04, "guest_Bader_charge_e": -0.09, "segregation_energy_eV": 0.05}}, {"form": "interstitial, 0.3 Å from the plane", "such_places_per_nm2": 5.33, "r²SCAN": {"nearest_site_of_the_clean_cell_A": 1.64, "guest_to_neighbours_A": {"Rh": [1.72, 1.72, 1.72], "O": [2.29, 2.29, 2.29]}, "guest_Voronoi_volume_A3": 8.1, "largest_move_of_the_host_A": 0.09, "guest_Bader_charge_e": -0.07, "segregation_energy_eV": 0.05}}, {"form": "interstitial, 0.4 Å from the plane", "such_places_per_nm2": 15.99, "r²SCAN": {"nearest_site_of_the_clean_cell_A": 1.59, "guest_to_neighbours_A": {"Rh": [1.72, 1.72, 1.73], "Al": [2.09], "O": [2.36, 2.41, 2.45]}, "guest_Voronoi_volume_A3": 8.1, "largest_move_of_the_host_A": 0.13, "guest_Bader_charge_e": -0.18, "segregation_energy_eV": 0.06}}, {"form": "interstitial, 1.5 Å from the plane", "such_places_per_nm2": 5.33, "r²SCAN": {"nearest_site_of_the_clean_cell_A": 1.66, "guest_to_neighbours_A": {"Rh": [1.76, 1.78, 1.78, 1.78]}, "guest_Voronoi_volume_A3": 8.3, "largest_move_of_the_host_A": 0.11, "guest_Bader_charge_e": -0.16, "segregation_energy_eV": 0.1}}], "lowest_form": {"segregation_energy_eV": {"r²SCAN": -0.01, "PBEsol": 0.01, "RPBE": 0.0}, "agreement": "In r²SCAN, PBEsol and RPBE the value is within 0.05 eV of zero."}, "cohesion": {"method": "The cell is parted between its two materials by 13 Å of vacuum, with a dipole correction, and relaxed. The change in the work of separation is the guest's energy on the faces less that in its lowest form at the interface (Rice and Wang's measure), so a positive one strengthens it and a negative one embrittles it. This is ideal brittle parting, with no plasticity, and it matters only as far as the guest gathers there. r²SCAN relaxed 5 of the potential's forms on the faces. The two materials stay joined at the cell's second interface.", "lab_check": "This sort missed its lab check, of the sign of a guest's effect on adhesion. With the guest in the lowest form that counted on either face, r²SCAN (in some cases r²SCAN+rVV10) had the right sign in 12 of 13 cases where it lowers a measured adhesion, and in 6 of 11 where it raises one (3 of 11 before we found values on oxides' faces unsound, and stopped counting them). With the guest kept on the wire's face those were 9 of 13 and 9 of 11. Most of the measurements are loose, and a bare face can be far more reactive than a real one.", "doubts": ["Some of these results are doubtful; see the notes after them."], "with_the_guest_on_the_face_of_the_wire": {"form": "added, 1.0 Å beyond the outermost plane of the face of Rh", "r²SCAN": {"guest_to_neighbours_A": {"Rh": [1.84, 1.84, 1.85]}, "largest_move_of_the_host_A": 0.05, "guest_Bader_charge_e": -0.2, "change_in_work_function_eV": 0.03, "segregation_energy_eV": -0.87}, "change_in_work_of_separation_eV_per_guest": {"r²SCAN": -0.85, "PBEsol": -0.81, "RPBE": -0.75}, "at_this_coverage": {"r²SCAN": {"J_m2": -0.18, "percent_of_the_clean_work": -12.7}}, "agreement": "The methods agree on the sign. In r²SCAN, PBEsol and RPBE it lowers the work of this parting, which may not be the easiest. They span 0.10 eV, or 12% of the largest."}, "with_the_guest_on_the_face_of_the_other_material": "No value is given. In this cell a guest there can trade electrons with the wire, through the second interface, which it couldn't once they were parted. ", "notes_on_the_results": {"doubts": ["In r²SCAN, on the faces, the cell without the guest is magnetic, which may be an artefact."]}}, "structure": {"about": "The lowest form at the interface, relaxed in r²SCAN, in Å, from the guest outwards. The interface is normal to z.", "cell": [[8.062, 4.655, 0.0], [-8.062, 4.655, 0.0], [0.0, 0.0, 24.9]], "atoms": "H 0.00 0.00 0.00; Rh 1.22 0.95 1.02; Rh -0.22 -1.54 1.02; Rh 1.23 -0.72 -1.22; Rh -1.45 0.83 1.00; Rh -0.15 1.65 -1.22; Rh -1.51 -0.71 -1.24; Rh 2.62 -1.53 0.98; Al 1.21 -0.70 2.93; Rh 2.55 1.63 -1.22; Rh -0.14 -3.04 -1.20; Rh -0.22 3.15 0.98; Rh -2.84 -1.40 0.98; Rh -0.14 0.08 -3.39; Rh -2.83 1.63 -1.18; O -0.26 -1.50 3.32; O 1.23 0.97 3.32; O -1.41 0.77 3.33; Rh 3.81 0.81 0.98; Rh 1.20 -3.72 0.98; Rh 3.89 -0.70 -1.20; Rh 2.55 -3.03 -1.22; Rh 2.62 3.14 0.98; Rh 2.55 0.08 -3.38; Rh 1.20 -2.26 -3.38; Rh 1.20 3.96 -1.18; Rh 1.20 2.40 -3.38; Rh -1.48 -2.26 -3.38; Rh -4.17 -0.70 -1.20; Al -2.84 1.63 2.94; Rh -1.49 2.40 -3.38; Rh -2.83 0.08 -3.38; Rh -4.25 0.81 0.98; O 2.63 -1.56 3.32; O -2.80 -1.36 3.32; O -0.26 3.15 3.32; Al -0.15 1.63 4.30; Al -1.49 -0.70 4.56; Al 1.20 3.96 2.92; O 3.77 0.82 3.32; O 1.23 -3.69 3.32; O 2.63 3.09 3.32; Al -0.14 -3.03 4.30; Al 2.54 1.63 4.56; O -0.14 0.17 5.48; O -4.30 0.82 3.32; Rh 5.23 -1.40 0.98; Rh 5.23 1.62 -1.18; Rh 3.89 -2.25 -3.38; Rh 3.89 2.40 -3.38; Rh 1.20 0.85 -5.58; Rh -0.14 -1.48 -5.58; Al 3.89 -0.70 4.30; Rh -1.49 0.85 -5.58; Al -4.18 -0.70 4.30; Al 2.54 -3.03 4.56; O 1.11 -2.29 5.48; O 1.11 2.36 5.48; O 2.62 0.02 5.48; O -1.41 -2.30 5.48; O -1.41 2.35 5.48; Al 5.23 1.63 2.92; O -2.92 0.03 5.48; Rh 5.23 0.08 -3.38; Rh 2.55 -1.48 -5.58; O 5.27 -1.35 3.32; Rh -0.14 3.18 -5.58; Rh -2.83 -1.48 -5.58; Rh -5.52 0.07 -3.38; Al 1.20 -0.70 6.42; Rh 6.58 -0.70 -1.22; Rh 6.64 0.80 0.98; Rh 3.89 0.85 -5.58; Rh 1.20 -3.80 -5.58; Rh 2.54 3.18 -5.58; Rh -4.17 0.85 -5.58; O 3.89 -2.15 5.48; O -0.14 -4.48 5.48; Al -0.14 1.63 6.90; Al -2.83 1.63 6.42; O -4.17 -2.15 5.48; O 6.66 0.77 3.32; O 5.14 0.03 5.49; Al -0.14 -3.03 6.90; Al 1.20 3.96 6.42; O -5.44 0.02 5.48; Rh 5.23 -1.48 -5.58; O -0.06 -1.40 7.69; O 1.22 0.75 7.69; O -1.59 0.89 7.69; Rh 1.20 -0.70 -7.79; Rh -0.14 1.63 -7.77; Al 3.89 -0.70 6.90; Rh -1.49 -0.70 -7.79; Al 6.57 -0.70 4.56; Al -4.17 -0.70 6.90; O 2.44 -1.44 7.69; O -2.81 -1.58 7.69; Rh -0.14 -3.03 -7.77; O -0.06 3.25 7.69; Rh 2.54 1.63 -7.79; Al 5.23 1.63 6.42; Rh -2.83 1.63 -7.79; Rh 7.92 0.07 -3.38; Rh 6.58 0.85 -5.58; O 2.44 3.22 7.69; O 3.97 0.92 7.69; O 1.22 -3.91 7.69; Rh 3.89 -0.70 -7.77; Rh 2.54 -3.03 -7.79; O -4.09 0.92 7.69; Rh 1.20 3.95 -7.79; Rh -4.17 -0.70 -7.77; Al -1.49 -0.70 8.75; Al 1.20 -0.70 9.00; Al 2.54 1.63 8.75; O 5.25 -1.58 7.69; Rh 5.23 1.63 -7.79; Al -2.83 1.63 9.00; Al 2.54 -3.03 8.75; O -0.18 0.01 9.86; Al 1.20 3.96 9.00; Rh -0.14 0.09 -9.96; O 6.47 0.89 7.69; O 2.51 0.14 9.86; O 1.28 -2.25 9.86; O -1.52 -2.18 9.86; Rh 6.58 -0.70 -7.79; O 1.28 2.40 9.86; O -2.75 0.08 9.86; Rh 1.19 -2.26 -9.96; Rh 2.55 0.07 -9.96; O -1.52 2.47 9.86; Rh 1.19 2.40 -9.96; Rh -1.48 -2.26 -9.96; Rh -1.48 2.40 -9.96; Rh -2.84 0.07 -9.96; Al 5.23 1.63 9.00; Al -0.14 1.63 10.46; O 3.85 -2.32 9.86; O 3.85 2.34 9.86; Al -0.14 -3.03 10.46; Rh 3.89 -2.24 -9.96; Rh -0.14 -4.57 -9.96; Al 6.58 -0.70 8.75; Rh -4.17 -2.24 -9.96; Al 3.89 -0.70 10.46; O 5.31 0.08 9.86; Rh 5.22 0.07 -9.96; Al -4.17 -0.70 10.46; O -5.55 0.14 9.86; Rh -5.51 0.07 -9.96; Rh -0.14 -1.46 -12.12; Rh 1.21 0.85 -12.12; Rh -1.49 0.85 -12.12; Rh 2.54 -1.48 -12.12; Rh -2.82 -1.48 -12.12; Rh -0.14 3.19 -12.12; O 7.88 0.01 9.86; Rh 3.89 0.86 -12.12; Rh 1.21 -3.81 -12.12; Rh 2.54 3.17 -12.12; Rh -4.17 0.86 -12.12; Rh 5.24 -1.48 -12.12; Rh 6.57 0.85 -12.12"}, "notes_on_the_results": {"doubts": ["In r²SCAN, at the interface, the cell without the guest is magnetic, which may be an artefact."]}, "run_times": ["relaxations with the learned potential PET-MAD, which propose the guest's sites, 3 runs (108 to 164 atoms): 84 to 437 s each on 16 vCPUs (AMD EPYC).", "r²SCAN relaxation, 14 runs (108 to 165 atoms): 141 to 815 s each on 8 vCPUs (AMD EPYC, Intel Xeon).", "r²SCAN single point, with a search for lower electronic states, in the DFT code, 3 runs (108 to 164 atoms): 40 to 174 s each on one H100.", "r²SCAN single point, with a search for lower electronic states, in the DFT code, 11 runs (109 to 165 atoms): 38 to 159 s each on one H200.", "PBEsol stresses of the perfect crystal, for its lattice, in the DFT code (1 atoms): 6 s on 16 vCPUs (AMD EPYC).", "PBEsol single point, with a search for lower electronic states, in the DFT code, 7 runs (108 to 165 atoms): 25 to 50 s each on one H200.", "RPBE stresses of the perfect crystal, for its lattice, in the DFT code (1 atoms): 5 s on 16 vCPUs (AMD EPYC).", "RPBE single point, with a search for lower electronic states, in the DFT code, 5 runs (109 to 165 atoms): 26 to 63 s each on one H200.", "RPBE single point, with a search for lower electronic states, in the DFT code, 3 runs (108 to 164 atoms): 22 to 61 s each on one H100.", "r²SCAN relaxation, 7 runs (164 to 165 atoms): 15 to 30 s each on one H200.", "PBEsol single point, with a search for lower electronic states, in the DFT code (164 atoms): 54 s on one H100."]}